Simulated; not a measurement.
{"property": "core-level binding energies and their shifts (XPS)", "surface": "bare NiSi(010), in the setting Pnma, whose b is the shortest axis", "species": "Sn(NMe2)4 (tetrakis(dimethylamido)tin), after a reaction on the surface. It is split into C6H18N3Sn (bonded to the surface's Ni and Si) and C2H6N (bonded to the surface's Si). Within the adsorbate 1 Sn–N bond opened. Within the slab 8 Ni–Si bonds opened and 8 Ni–Si bonds formed.", "structure_from": "r²SCAN+rVV10 in our DFT code relaxed it, after a search with a learned potential. That search was for the whole adsorbate and met this product on the way, so other products may lie lower, and the barrier to it wasn't calculated. In that functional it lies at -5.66 eV from the clean slab and the free adsorbate.", "series": ["Core levels of the products of the adsorption of the compounds M(NMe2)4 on bare NiSi(010), in the setting Pnma, whose b is the shortest axis, changing the central atom M", "Core levels of the products of the adsorption of Sn(NMe2)4 on bare silicides and aluminides, changing the compound"], "slab": "The slab was cut from the bulk crystal, with 5 atomic layers. The lowest 2 are held at the bulk's places. Its pattern was then repeated in a wider cell. Here its cell has 80 Ni, 80 Si, Sn, 8 C, 4 N and 24 H in all, on 2.26 nm², which makes 0.44 of the added species per nm². This five-layer slab takes a (1×2) distortion of up to 0.5 Å, which is calculated and not a measured one, and an adsorbate can change it. The clean face is metastable, as a rearranged form of a slab of 80 atoms lies about 0.1 eV lower in r²SCAN+rVV10.", "definition": "A binding energy is the energy that takes one electron out of that atom's core shell, with the other electrons relaxed and the nuclei held, as in the main line of an X-ray photoelectron spectrum (XPS). It counts from the Fermi level. For a shift from a gas, the clean face's work function is added. A shift is this line less the other, so that a positive one is a higher binding energy. Its initial-state part is the change in the depth of the shell's Kohn–Sham level without a hole, and its final-state part is the rest, which is negative where the hole is better screened. Satellites, multiplets and vibrations are left out.", "method": "Plane-wave PAW DFT in VASP 6.6.1, in r²SCAN, RPBE and PBEsol, all on that one structure, with a cutoff of 450 eV, real-space projectors, Gaussian smearing of 0.15 eV, a shifted 2×2 mesh, and the Coulomb kernel cut off across the vacuum. The PAW files are Ni, Si_GW, Sn_d, C, N_GW and H. Each energy is the difference of two self-consistent total energies, with and without the hole (ΔSCF). The hole is spherical and has no spin, and the rest of the core is frozen. The runs have no spin. The electron goes to the Fermi level. Our own classical correction, for a charge and its mirror image with the calculated dipole, takes out the repulsion of the hole's periodic images. Charges are Bader's, from critic2, and count the hole's own. They're only a rough guide to a shift, since a hole makes its atom's basin swell, and the border between two atoms of one element moves easily. So a species' gain of Bader electrons overstates what the hole draws from the slab, most of all where its atom is bonded to the surface. A bond here is a distance within about 0.4 Å of the sum of two covalent radii.", "scale": "The calculation gives only differences, so each functional is made to match one measured line of each element, which no shift depends on: Sn 3d5/2 at 484.9 eV from the Fermi level in white tin (as given by the X-Ray Data Booklet); N 1s at 405.52 eV in NH3 gas (as given by Jana and Herbert, 2023); C 1s at 290.84 eV in CH4 gas (as given by Wang and Chong, 2025); Ni 2p3/2 at 852.8 eV from the Fermi level in NiAl (as given by Hsu et al., 1988); Si 2p3/2 at 107.1 eV in SiH4 gas (our estimate from the 107.3 eV that Ozaki et al., 2016 give for Si 2p, which we take for the doublet's centre).", "known_errors": "Our lab check was on faces of metals, clean and with atoms or small molecules. r²SCAN missed 19 measured shifts of the substrate's own top atoms by 0.07 eV on average, or 20% of their mean size (RPBE by 0.06 eV and PBEsol by 0.06 eV), and by 0.1 at most, and had the right sign in 15 of the 15 of 0.2 eV or more. It missed 34 binding energies by 0.20 eV on average, or 0.05% (RPBE by 0.26 eV and PBEsol by 0.27 eV), and by 0.7 at most. In a change of those from one species or surface to another it missed by 0.29 eV, or 23% of the changes' mean size. That met our own marks. It had no case like this one, with such a species on this sort of substrate, so these values' errors may be larger. The scale of Sn and Ni is set in a metallic crystal, and carries over to other materials less well. On such scales r²SCAN's binding energies of gases were off from measurements by -0.1 to +0.1 eV for Sn, -1.2 to -0.3 eV for Ti, -1.1 to -0.3 eV for Cr, +0.3 to +0.4 eV for Fe and +0.2 to +0.9 eV for Co (at most 0.3%), and no other element was tested. A distance between such a line and another element's has that error too, and shifts between like compounds should be surer. On the molecules by which we chose the PAW files, r²SCAN's shifts differed on average from those of all-electron PySCF, whose whole core relaxes, by 0.03 eV for Sn (1%; 5 molecules; 0.17 eV in the final-state part alone), 0.04 eV for N (1%; 8 molecules; 0.02 eV in the final-state part alone), 0.05 eV for C (1%; 10 molecules; 0.03 eV in the final-state part alone), 0.08 eV for Ni (8%; 3 molecules; 0.23 eV in the final-state part alone) and 0.18 eV for Si (7%; 6 molecules; 0.11 eV in the final-state part alone). In tests on Al, Cu or Ru, a line moved by 0.02 eV on average and 0.07 at most with the holes twice as far apart, at the same coverage (6 holes, in PBEsol); by 0.01 eV on average and 0.02 at most with a finer k-mesh (6 holes, in PBEsol); by 0.04 eV on average and 0.14 at most with a cutoff of 600 eV and exact projectors (6 holes, in r²SCAN). At the top of a tall species the holes' distance moved one by 0.11 eV. No thicker slab of a metal was tested. No shift of a surface species from a free molecule was checked against measurements, and such a one also has the error of the face's vacuum level. The lines are for this coverage, and include the field of the species in the other cells. In three PBEsol tests outside metals, a quarter of the coverage moved a line by 0.14 to 0.37 eV, or 14 to 27% of the species' change to the vacuum level. A line also depends on its structure: bonds 0.02 Å shorter moved one molecule's Hf 4f by 0.22 eV.", "substrate": {"about": "Its own lines are of a hole in a supercell of 96 atoms of the bulk crystal, at the slab's calculated lattice. The scales' crystals have lattices of their own, so even a pure metal's line can differ a little from the one that sets its scale.", "binding_energy_eV": {"Ni 2p3/2": {"r²SCAN": 853.74, "RPBE": 853.68, "PBEsol": 853.66}, "Si 2p3/2": {"r²SCAN": 99.57, "RPBE": 99.68, "PBEsol": 99.77}}, "clean_face's_work_function_eV": {"r²SCAN": 4.72, "RPBE": 4.54, "PBEsol": 4.73}, "work_function_with_the_species_in_r²SCAN_eV": 3.79}, "lines": [{"line": "Sn 3d5/2", "atom": "Sn1", "which_is": "Sn in C6H18N3Sn, bonded to 3 N, and to Ni of the surface", "atoms_like_it_with_itself": 1, "bond_lengths_ang": {"N": [2.07, 2.3, 2.39], "surface Ni": [2.53]}, "height_over_the_clean_face's_outermost_heavy_atom_ang": 2.1, "binding_energy_eV": {"r²SCAN": 486.14, "RPBE": 486.01, "PBEsol": 485.94}, "shifts": [{"from": "free Sn(NMe2)4's Sn bonded to 4 N", "eV": {"r²SCAN": -0.62, "RPBE": -0.77, "PBEsol": -0.66}, "initial-state_part_in_r²SCAN_eV": 1.68, "final-state_part_in_r²SCAN_eV": -2.3}], "in_r²SCAN": {"bader_charge_without_and_with_the_hole_e": [1.33, 1.43], "species'_gain_of_bader_electrons_with_the_hole": 0.73, "correction_for_the_hole's_images_already_included_eV": -0.01}}, {"line": "N 1s", "atom": "N2", "which_is": "N in C6H18N3Sn, bonded to 2 C and Sn, and to Si of the surface", "atoms_like_it_with_itself": 1, "bond_lengths_ang": {"C": [1.48, 1.49], "Sn": [2.39], "surface Si": [1.86]}, "height_over_the_clean_face's_outermost_heavy_atom_ang": 1.9, "binding_energy_eV": {"r²SCAN": 399.08, "RPBE": 399.06, "PBEsol": 399.18}, "shifts": [{"from": "free Sn(NMe2)4's N bonded to 2 C and Sn", "eV": {"r²SCAN": 0.42, "RPBE": 0.28, "PBEsol": 0.37}, "initial-state_part_in_r²SCAN_eV": 2.59, "final-state_part_in_r²SCAN_eV": -2.17}], "in_r²SCAN": {"bader_charge_without_and_with_the_hole_e": [-1.46, -1.31], "species'_gain_of_bader_electrons_with_the_hole": 0.5, "correction_for_the_hole's_images_already_included_eV": -0.01}}, {"line": "N 1s", "atom": "N3", "which_is": "N in C6H18N3Sn, bonded to 2 C and Sn, and to Si of the surface", "atoms_like_it_with_itself": 1, "bond_lengths_ang": {"C": [1.49, 1.49], "Sn": [2.3], "surface Si": [1.89]}, "height_over_the_clean_face's_outermost_heavy_atom_ang": 1.9, "binding_energy_eV": {"r²SCAN": 399.46, "RPBE": 399.42, "PBEsol": 399.55}, "shifts": [{"from": "free Sn(NMe2)4's N bonded to 2 C and Sn", "eV": {"r²SCAN": 0.8, "RPBE": 0.63, "PBEsol": 0.73}, "initial-state_part_in_r²SCAN_eV": 2.96, "final-state_part_in_r²SCAN_eV": -2.16}], "in_r²SCAN": {"bader_charge_without_and_with_the_hole_e": [-1.46, -1.3], "species'_gain_of_bader_electrons_with_the_hole": 0.5, "correction_for_the_hole's_images_already_included_eV": -0.01}}, {"line": "C 1s", "atom": "C4", "which_is": "C in C6H18N3Sn, bonded to 3 H and N", "atoms_like_it_with_itself": 6, "bond_lengths_ang": {"H": [1.09, 1.09, 1.1], "N": [1.49]}, "height_over_the_clean_face's_outermost_heavy_atom_ang": 2.7, "binding_energy_eV": {"r²SCAN": 285.64, "RPBE": 285.6, "PBEsol": 285.54}, "shifts": [{"from": "free Sn(NMe2)4's C bonded to 3 H and N", "eV": {"r²SCAN": -0.61, "RPBE": -0.75, "PBEsol": -0.67}, "initial-state_part_in_r²SCAN_eV": 1.53, "final-state_part_in_r²SCAN_eV": -2.14}], "in_r²SCAN": {"bader_charge_without_and_with_the_hole_e": [0.25, -0.84], "species'_gain_of_bader_electrons_with_the_hole": 0.45, "range_of_the_like_atoms'_initial-state_shifts_from_this_one_eV": [-0.34, 0.22], "correction_for_the_hole's_images_already_included_eV": -0.02}}, {"line": "N 1s", "atom": "N5", "which_is": "N in C2H6N, bonded to 2 C, and to Si of the surface", "atoms_like_it_with_itself": 1, "bond_lengths_ang": {"C": [1.45, 1.47], "surface Si": [1.78]}, "height_over_the_clean_face's_outermost_heavy_atom_ang": 2.0, "binding_energy_eV": {"r²SCAN": 398.25, "RPBE": 398.26, "PBEsol": 398.4}, "shifts": [{"from": "free Sn(NMe2)4's N bonded to 2 C and Sn", "eV": {"r²SCAN": -0.41, "RPBE": -0.52, "PBEsol": -0.41}, "initial-state_part_in_r²SCAN_eV": 1.53, "final-state_part_in_r²SCAN_eV": -1.94}], "in_r²SCAN": {"bader_charge_without_and_with_the_hole_e": [-1.52, -1.34], "species'_gain_of_bader_electrons_with_the_hole": 0.43, "correction_for_the_hole's_images_already_included_eV": -0.01}}, {"line": "N 1s", "atom": "N6", "which_is": "N in C6H18N3Sn, bonded to 2 C and Sn", "atoms_like_it_with_itself": 1, "bond_lengths_ang": {"C": [1.45, 1.45], "Sn": [2.07]}, "height_over_the_clean_face's_outermost_heavy_atom_ang": 4.1, "doubt": "The hole draws much of an electron from the slab, although it lies over 4 Å above the surface. That state may be weak in a spectrum, whose main line would then lie higher.", "binding_energy_eV": {"r²SCAN": 398.01, "RPBE": 397.99, "PBEsol": 398.12}, "shifts": [{"from": "free Sn(NMe2)4's N bonded to 2 C and Sn", "eV": {"r²SCAN": -0.65, "RPBE": -0.79, "PBEsol": -0.69}, "initial-state_part_in_r²SCAN_eV": 1.17, "final-state_part_in_r²SCAN_eV": -1.82}], "in_r²SCAN": {"bader_charge_without_and_with_the_hole_e": [-1.27, -1.19], "species'_gain_of_bader_electrons_with_the_hole": 0.57, "correction_for_the_hole's_images_already_included_eV": -0.06}}, {"line": "C 1s", "atom": "C7", "which_is": "C in C2H6N, bonded to 3 H and N", "atoms_like_it_with_itself": 2, "bond_lengths_ang": {"H": [1.09, 1.1, 1.1], "N": [1.47]}, "height_over_the_clean_face's_outermost_heavy_atom_ang": 2.8, "binding_energy_eV": {"r²SCAN": 285.34, "RPBE": 285.33, "PBEsol": 285.29}, "shifts": [{"from": "free Sn(NMe2)4's C bonded to 3 H and N", "eV": {"r²SCAN": -0.9, "RPBE": -1.02, "PBEsol": -0.92}, "initial-state_part_in_r²SCAN_eV": 1.12, "final-state_part_in_r²SCAN_eV": -2.02}], "in_r²SCAN": {"bader_charge_without_and_with_the_hole_e": [0.28, -0.81], "species'_gain_of_bader_electrons_with_the_hole": 0.42, "range_of_the_like_atoms'_initial-state_shifts_from_this_one_eV": [0.0, 0.09], "correction_for_the_hole's_images_already_included_eV": -0.02}}, {"line": "Ni 2p3/2", "atom": "Ni8", "which_is": "surface Ni bonded to 4 Si, and to Sn of the species", "atoms_like_it_with_itself": 1, "bond_lengths_ang": {"Si": [2.27, 2.28, 2.29, 2.38], "species Sn": [2.53]}, "height_over_the_clean_face's_outermost_heavy_atom_ang": 0.1, "binding_energy_eV": {"r²SCAN": 853.23, "RPBE": 853.17, "PBEsol": 853.16}, "shifts": [{"from": "the substrate's own line", "eV": {"r²SCAN": -0.51, "RPBE": -0.51, "PBEsol": -0.51}, "initial-state_part_in_r²SCAN_eV": -0.55, "final-state_part_in_r²SCAN_eV": 0.04}], "in_r²SCAN": {"bader_charge_without_and_with_the_hole_e": [-0.52, -0.14], "correction_for_the_hole's_images_already_included_eV": 0.0}}, {"line": "Si 2p3/2", "atom": "Si9", "which_is": "surface Si bonded to 4 Ni and Si, and to N of the species", "atoms_like_it_with_itself": 3, "bond_lengths_ang": {"Ni": [2.24, 2.37, 2.37, 2.42], "Si": [2.46], "species N": [1.89]}, "height_over_the_clean_face's_outermost_heavy_atom_ang": 0.1, "binding_energy_eV": {"r²SCAN": 99.72, "RPBE": 99.79, "PBEsol": 99.88}, "shifts": [{"from": "the substrate's own line", "eV": {"r²SCAN": 0.15, "RPBE": 0.12, "PBEsol": 0.12}, "initial-state_part_in_r²SCAN_eV": 0.05, "final-state_part_in_r²SCAN_eV": 0.1}], "in_r²SCAN": {"bader_charge_without_and_with_the_hole_e": [0.81, 0.06], "range_of_the_like_atoms'_initial-state_shifts_from_this_one_eV": [-0.08, 0.0], "correction_for_the_hole's_images_already_included_eV": 0.0}}], "agreement_of_the_functionals": {"shifts_whose_sign_they_agree_on": 9, "shifts_whose_sign_they_disagree_on": 0, "their_mean_span": "0.11 eV, or 20% of the shifts' mean size"}, "clean_face's_top_atoms'_binding_energies_in_r²SCAN_eV": ["Si bonded to 4 Ni and Si, 0.0 Å deep: 98.99", "Ni bonded to 4 Si, 0.0 Å deep: 852.90", "Si bonded to 5 Ni, 0.0 Å deep: 99.49", "Ni bonded to 5 Si, 0.1 Å deep: 852.82", "Ni bonded to 6 Si, 1.4 Å deep: 853.49", "Si bonded to 6 Ni and Si, 1.7 Å deep: 99.35", "Ni bonded to 6 Si, 2.0 Å deep: 853.55"], "structure": {"about": "In Å, with z along the outward normal. The atoms with lines are numbered, and the rest of the species and the slab's nearest atoms follow.", "cell_ang": [[15.057, 0.0, 0.0], [-1.294, 15.001, 0.0], [0.0, 0.0, 23.0]], "atoms": ["Sn1 0.00 0.00 0.00", "N2 1.51 1.85 -0.15", "N3 -1.85 1.37 -0.15", "C4 2.66 1.29 0.61", "N5 -2.13 -2.29 -0.09", "N6 0.18 -0.16 2.05", "C7 -1.22 -3.11 0.72", "Ni8 0.55 -1.52 -1.96", "Si9 -1.93 1.89 -1.96", "C 1.17 -1.14 2.47", "C -0.85 -0.01 3.06", "H 0.71 -2.08 2.80", "H 1.77 -0.76 3.30", "H 1.86 -1.38 1.65", "H -1.57 0.75 2.80", "H -0.40 0.29 4.02", "H -1.40 -0.95 3.25", "C 1.25 3.18 0.42", "H 0.55 3.74 -0.20", "H 2.19 3.75 0.45", "H 0.87 3.10 1.44", "H 2.40 1.26 1.67", "H 2.91 0.28 0.26", "H 3.55 1.92 0.46", "C -3.05 0.60 0.25", "C -1.82 2.59 0.70", "H -3.92 1.27 0.27", "H -3.25 -0.19 -0.47", "H -2.92 0.14 1.24", "H -2.83 2.97 0.81", "H -1.24 3.37 0.21", "H -1.39 2.38 1.68", "C -3.48 -2.55 0.39", "H -4.21 -1.89 -0.08", "H -3.53 -2.38 1.47", "H -3.79 -3.58 0.19", "H -0.18 -2.97 0.40", "H -1.45 -4.18 0.63", "H -1.31 -2.82 1.77", "Si -1.67 -2.04 -1.79", "Si 1.87 1.90 -1.97", "Ni -1.84 4.13 -2.13", "Si 0.65 -2.90 -3.75", "Si 0.94 0.13 -3.50", "Ni -0.05 2.28 -3.34", "Ni -4.13 2.74 -2.25", "Si 2.69 -2.55 -2.14", "Ni -1.36 0.02 -3.39", "Si -3.56 0.85 -3.49", "Si -5.42 -1.81 -2.22", "Ni 2.86 -0.25 -2.25", "Ni -5.27 0.40 -2.12", "Ni 4.09 2.17 -2.17", "Ni -0.52 -4.05 -2.23", "Si 1.55 5.66 -2.11", "Ni -2.82 -5.34 -2.10", "Si -3.21 4.04 -3.83", "Ni -3.44 -1.46 -3.36", "Si -5.01 -5.62 -2.07", "Si -1.50 1.45 -5.24", "Ni 0.20 -1.28 -5.32", "Si -0.14 4.57 -3.52", "Ni 2.12 3.78 -3.39"]}, "run_times": ["the ground state of a slab in VASP, in PBEsol and then RPBE and then r²SCAN (197 atoms): 2,955 s on 32 vCPUs (AMD EPYC).", "a core hole of a slab in VASP, in PBEsol and then RPBE and then r²SCAN, 9 runs (197 atoms): 1,762 to 3,346 s each on 32 vCPUs (AMD EPYC, Intel Xeon)."]}